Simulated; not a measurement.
{"formula": "CoSn2V3(PO4)6", "space_group": "P1", "property": "band gap", "method": {"name": "HSE06, without phonons or spin–orbit coupling, but for the values that name the coupling", "program": "dft", "known_error": "In our tests on 44 magnetic insulators of 3d metals, HSE06 missed the measured gap, mostly an edge of absorption, by 0.7 eV on average, and was usually too wide."}, "notes": ["The least direct gap is taken within one spin.", "HSE06's band edges were sought on its k-mesh, at points where the ground state's bands lie at or near their edges, and where its own levels pointed to a narrower gap. So a place that symmetry doesn't fix is usually taken from those bands, and is only rough.", "HSE06 can hold up moments and open a false gap in a compound that is really a metal, as many with one d electron or a mixed valence are.", "That is with the moments along c, and is only an estimate, since a magnet's band edges may be other states in the two methods.", "Coordinates of k are in the reciprocal axes of the conventional cell.", "The remaining notes are on the crystal's structure and ground state.", "r²SCAN+U can choose the wrong magnetic order, or give one to a crystal that really has none.", "With a U, an order of the d orbitals can distort a crystal far more than it really does."], "caution": "The crystal's structure or ground state is in some doubt; see the notes after the results.", "values": {"band_gap_eV": 2.03, "gap_type": "between opposite spins", "valence_top_at": "zone-boundary point k = (0, 0, 0.5)", "conduction_bottom_at": "near k = (0.14, 0.07, −0.15)", "least_direct_gap_eV": 2.37, "least_direct_gap_at": "zone-boundary point k = (0.5, −0.5, 0.5)", "band_gap_with_spin_orbit_eV": 2.03, "sizes_of_the_largest_moments_within_atomic_spheres_μB": {"Co": 2.61, "V": 0.79}}, "structure": {"cell": {"a": 8.246, "b": 8.283, "c": 9.04, "alpha": 117, "beta": 90.33, "gamma": 119.73}, "sites": [["Co", "1a", 0, 0, 0], ["Sn", "1a", 0.1412, 0.2705, 0.3983], ["Sn", "1a", 0.6866, 0.3466, 0.017], ["V", "1a", 0.3063, 0.6125, 0.9123], ["V", "1a", 0.5209, 0.0242, 0.5324], ["V", "1a", 0.8117, 0.6165, 0.4338], ["P", "1a", 0.1277, 0.8078, 0.2226], ["P", "1a", 0.2069, 0.8262, 0.726], ["P", "1a", 0.4183, 0.5381, 0.2197], ["P", "1a", 0.6219, 0.5221, 0.7227], ["P", "1a", 0.6921, 0.1009, 0.2219], ["P", "1a", 0.9153, 0.1065, 0.7224], ["O", "1a", 0.0308, 0.6697, 0.5561], ["O", "1a", 0.1178, 0.3034, 0.7623], ["O", "1a", 0.1355, 0.6399, 0.0611], ["O", "1a", 0.143, 0.99, 0.2029], ["O", "1a", 0.1982, 0.0056, 0.8692], ["O", "1a", 0.201, 0.6701, 0.7813], ["O", "1a", 0.2162, 0.3502, 0.1983], ["O", "1a", 0.2809, 0.9123, 0.3889], ["O", "1a", 0.3944, 0.9156, 0.6771], ["O", "1a", 0.4154, 0.5597, 0.0601], ["O", "1a", 0.4784, 0.5875, 0.7698], ["O", "1a", 0.484, 0.7452, 0.3899], ["O", "1a", 0.5125, 0.9284, 0.0641], ["O", "1a", 0.5303, 0.287, 0.6761], ["O", "1a", 0.5704, 0.4825, 0.2332], ["O", "1a", 0.6482, 0.5219, 0.5463], ["O", "1a", 0.6549, 0.1302, 0.3926], ["O", "1a", 0.7606, 0.141, 0.6686], ["O", "1a", 0.7671, 0.3252, 0.2395], ["O", "1a", 0.8167, 0.6718, 0.8597], ["O", "1a", 0.8586, 0.0628, 0.2005], ["O", "1a", 0.8773, 0.0756, 0.8732], ["O", "1a", 0.8893, 0.9073, 0.5578], ["O", "1a", 0.9253, 0.6794, 0.2472]], "relaxed_in": "r²SCAN+U (U = 2.3 eV on Co and 1 eV on V)", "starting_structure": "a calculated one from the Alexandria database"}, "ground_state": {"method": "r²SCAN+U", "program": "dft", "energy_above_hull_meV_per_atom": 76, "band_gap_eV": 0.87, "band_gap_with_spin_orbit_eV": 0.87, "magnetic_order": "ferromagnetic", "kind_of_order_is_decided_in_this_method": false}, "notes_on_the_results": {"notes": ["The valence top is in the minority spin, and the conduction bottom in the other.", "Spin–orbit coupling doesn't change the gap in r²SCAN+U on this structure, and so is taken not to change HSE06's.", "The remaining notes are on the crystal's structure and ground state.", "The crystal's relaxation began in space group R3 with 36 atoms in the primitive cell, and didn't keep that symmetry.", "The magnetic order is undecided, since the lowest states are too close to rank with confidence."]}, "run_times": {"this_property": ["HSE06 single point with band energies (36 atoms, 3×3×3 k-mesh, bands at 8 k-points, spin-polarised): 3.2 min on 32 vCPUs (AMD EPYC)."]}}